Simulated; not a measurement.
{"formula": "RaCu2O2", "space_group": "I4_1/amd", "property": "spin–orbit splittings at the band edges", "method": {"name": "r²SCAN with spin–orbit coupling", "program": "dft", "known_error": "In our tests on 11 semiconductors with no atom heavier than tellurium, r²SCAN's split-off energies were typically 5% under the measured ones (in Carrier and Wei, arXiv:cond-mat/0403409), while its gaps are usually too narrow, and its spin splittings have had only one test against measurement (Sakano et al., arXiv:1205.3005)."}, "notes": ["The bands, and so the gap, were made self-consistent with spin–orbit coupling, with no atom moved.", "The crystal has an inversion, which with time reversal keeps every level twofold, so no band's spins are split.", "The remaining notes are on the crystal's structure and ground state.", "Nearly all the compounds of Ra from which the hull is built are copies of like elements' compounds, so a missing competing phase is likelier than usual.", "r²SCAN puts Cu's and Ag's filled d levels too high, so such a compound's gap is typically 0.8 to 1.5 eV too narrow, and can close."], "values": {"r²SCAN_gap_without_the_coupling_eV": 1.64, "r²SCAN_gap_with_the_coupling_eV": 1.61, "valence_top_at": "Γ", "conduction_bottom_at": "Γ", "valence_spin_splitting_meV": 0, "valence_spin_splitting_coefficient_α_eV_Å": 0, "conduction_spin_splitting_meV": 0, "conduction_spin_splitting_coefficient_α_eV_Å": 0}, "structure": {"origin_choice": 2, "cell": {"a": 5.858, "c": 10.182}, "sites": [["Ra", "4a", 0, 0.75, 0.125], ["Cu", "8d", 0, 0, 0.5], ["O", "8e", 0, 0.25, 0.1431]], "relaxed_in": "r²SCAN", "starting_structure": "a guess, made by putting other elements into another crystal's structure, with its cell estimated from like compounds, by learned potentials and a fit to DFT's volumes"}, "ground_state": {"method": "r²SCAN", "program": "dft", "energy_above_hull_meV_per_atom": 0, "magnetic_order": "none"}, "notes_on_the_results": {"notes": ["Without the coupling, neither edge is a threefold level that lies clear of the other bands, so no split-off energy is given."]}, "run_times": {"this_property": ["r²SCAN+SOC single point with band energies (10 atoms, 75 k-points, with a search for the band edges over many further k-points): 71 s on 16 vCPUs (Intel Xeon)."]}}